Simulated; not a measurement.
{"formula": "YAl3", "space_group": "R-3m", "property": "surface energy and work function", "of": {"face": "(0 0 0 1)", "termination": "Y, with 3 Al at 0.12 Å beneath it as cut"}, "method": {"name": "r²SCAN on a slab", "program": "dft", "known_error": "In our r²SCAN tests, work functions were 0.2 eV too low on average and up to 0.7 (37 faces of 16 crystals), and five elements' mean surface energies within 21% of measurement; compounds' are untested."}, "notes": ["The surface stress is rough: in our test on one face of a metal, it went from 0.8 to 1.9 N/m with the mesh and the thickness.", "The cut breaks 18.0 Al–Al (2.84 Å) and 18.0 Y–Al (3.03 Å) bonds per nm², for the two new faces together.", "The slab is bare and stoichiometric. A learned potential (PET-OMat) chose its cut and starting positions, from which r²SCAN relaxed it. A reconstruction may have been missed, and no other thickness was tried.", "The remaining notes are on the crystal's structure and ground state.", "A real form can lie above another if it is made at high pressure or temperature. DFT can also misrank two forms, as r²SCAN puts rutile above anatase, and hcp Co above bcc."], "caution": "The crystal's structure or ground state is in some doubt; see the notes after the results.", "structure": {"cell": {"a": 6.199, "c": 20.994}, "sites": [["Y", "3a", 0, 0, 0], ["Y", "6c", 0, 0, 0.2173], ["Al", "9e", 0.5, 0, 0], ["Al", "18h", 0.1448, 0.8552, 0.5566]], "relaxed_in": "r²SCAN", "starting_structure": "a calculated one from the Materials Project", "slab": {"atoms": 24, "thickness_A": 14.0, "surface_cell": {"a": 6.2, "b": 6.2, "gamma": 120.0}}}, "values": {"surface_energy_J_per_m2": 1.34, "work_function_eV": 3.95, "tensile_surface_stress_averaged_over_directions_N_per_m": 2.1, "outer_atoms_move_out_from_slab_middle_A": {"Y": 0.01}}, "ground_state": {"method": "r²SCAN", "program": "dft", "energy_above_hull_meV_per_atom": 8, "magnetic_order": "none"}, "notes_on_the_results": {"notes": ["The remaining notes are on the crystal's structure and ground state.", "The crystal lies 8 meV per atom above another structure of this formula, one from the Materials Project in space group P6_3/mmc."]}, "run_times": {"this_property": ["The learned potential PET-OMat, first guess at the structure, which DFT may not use (12 atoms): 8 s on 4 vCPUs (Intel Xeon).", "The learned potential PET-OMat, screening and relaxations of candidate slabs, 3 runs (at most 112 atoms): from 72 s (1 face) to 3.4 min (12 faces) on 16 vCPUs (AMD EPYC), summing to 6.0 min.", "r²SCAN relaxation in a fixed cell (24 atoms, 36 k-points, cell with vacuum, 5 steps): 34 s on 4 vCPUs (AMD EPYC).", "r²SCAN relaxation in a fixed cell, 3 runs (cell with vacuum): from 32 s (24 atoms, 36 k-points, 4 steps) to 55 s (48 atoms, 18 k-points, 6 steps) on 16 vCPUs, summing to 2.1 min.", "r²SCAN single point, 6 runs: from 32 s (24 atoms, 81 k-points, cell with vacuum) to 3.7 min (24 atoms, 468 k-points) on 4 vCPUs (Intel Xeon 6975P-C), summing to 11 min.", "r²SCAN single point, 2 runs: 30 s (24 atoms, 81 k-points, cell with vacuum) and 38 s (12 atoms, 1,053 k-points) on 16 vCPUs (Intel Xeon).", "Together these used 3.2 vCPU-hours.", "These runs were for 4 cuts of its faces together."]}}